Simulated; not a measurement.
{"formula": "InAs", "space_group": "F-43m", "property": "point defect", "of": {"defect": "Te on As's site"}, "method": {"name": "DD-RSH-CAM supercell at one k-point, with the atoms relaxed from where r²SCAN+rVV10 left them after a search in PBEsol, and corrected for its size, with r²SCAN+rVV10's changes of energy in a larger supercell of 128 atoms", "program": "VASP 6.6.1, with our DFT code for the band gap and the permittivities, and pydefect 0.10.1 for the correction", "known_error": "Seventeen donors' levels were 0.19 eV from measured ones on average, but the six deeper than 0.1 eV were 0.4 off and the worst 1.7; those tests had no larger supercell and no relaxation in the hybrid. This method failed a later check on impurities in Ge, which was that check's only host with a gap under 1 eV. It missed 3 of 7 measured levels, and we allowed at most a fifth. With each missed one put at a band edge, it was off by 30% of the gap on average, and a guess of mid-gap by 38%. That leaves out 23 more, which it hadn't settled or hadn't been run for."}, "notes": ["Those differ slightly, which adds to the error of any difference between the runs, and can by itself fail a check.", "A shallow level's depth isn't the hybrid's own, since the model takes its mass and permittivity from the study in r²SCAN."], "caution": "Some of these results are doubtful; see the notes after them.", "structure": {"cell": {"a": 6.082}, "sites": [["In", "4a", 0, 0, 0], ["As", "4c", 0.25, 0.25, 0.25]], "relaxed_in": "r²SCAN+rVV10", "starting_structure": "a measured one from the Crystallography Open Database"}, "values": {"host_band_gap_eV": 0.47, "stable_charges": [1, 0], "transition_levels": [{"charges": "+1/0", "above_valence_band_eV": 0.47, "below_conduction_band_eV": 0.0, "kind": "shallow donor"}]}, "ground_state": {"method": "r²SCAN+rVV10", "program": "our DFT code", "energy_above_hull_meV_per_atom": 0, "magnetic_order": "none"}, "notes_on_the_results": {"notes": ["Charges from +1 to −1 were calculated, in a supercell of 54 atoms whose images lie 12.9 Å apart. There, at one mean-value k-point, away from Γ, VASP relaxed ten defect structures with PBEsol, and then, with r²SCAN+rVV10, the best at each charge that the defect held. A relaxation stops, often at its first step in the second functional, once it is predicted to gain under 4 meV more in the first or 8 meV in the second, and that gain is counted. One that runs out of steps may have up to 50 meV left. The size correction (after Kumagai and Oba) uses a static permittivity of 14.9, from our DFT code's perturbation theory with r²SCAN. That functional gives this crystal a direct gap of only 0.15 eV, so the permittivity is a rough one, from a coarse k-mesh that avoids the points of high symmetry.", "VASP then relaxed the perfect cell and three of the defect's structures in DD-RSH-CAM, on the same lattice but without dispersion forces. The perfect cell's atoms hardly moved. The valence-band top is the perfect cell's highest level, moved by r²SCAN's step from its k-point to the true top, and the gap of 0.5 eV is DD-RSH-CAM's by our DFT code. DD-RSH-CAM's share of exact exchange falls from 100% at short range to 7% at long range, which is the inverse of the crystal's electronic permittivity, and is half way between at 0.4 Å.", "With r²SCAN+rVV10, VASP also relaxed the states that are stable or nearly so in a larger supercell, of 128 atoms whose images lie 17.2 Å apart, and corrected them likewise. That changed their energies by −0.02 eV at +1. DD-RSH-CAM wasn't run in that cell, and its energies at those charges are given the same changes.", "As the Fermi level rises through the gap, the defect's charge goes from +1 to 0. (+1/0) is shallow: no deeper state of its electron was found, and a hydrogen-like model with a calculated band mass of 0.046 free-electron masses binds it by under 0.01 eV. No negative state was found to be stable in the gap.", "Counting from the valence-band top, the study from r²SCAN+rVV10's energies, in HSE06's gap of 0.4 eV, has (+1/0) shallow, under 0.01 eV from the conduction-band bottom by a hydrogen-like model.", "At a charge of +1, it has 4 In at 2.86 Å, where As had 4 In at 2.63 Å.", "In DD-RSH-CAM some of the charge is in a band at a charge of 0, so that state is left out.", "The defect's own relaxation in DD-RSH-CAM gained 0.00 eV at +1 and 0.01 eV at −1.", "At a charge of −1 the extra electrons spread widely from each of the search's usual starting structures that settled in PBEsol, whose conduction band lies too low. So three distorted starting structures were relaxed again at a k-point where that band lies 0.63 eV higher. The lowest structure that kept those electrons localised was relaxed in r²SCAN+rVV10 at the usual k-point, and kept them there too.", "These further numbers aren't settled. A state at a charge of 0 isn't counted, since some of the charge is in a band. If it is counted, then by DD-RSH-CAM's own states, at +1, 0 and −1, (+1/0) lies 1.30 eV inside the conduction band. The energy of so spread an electron depends on the cell. At its one k-point, the perfect crystal's lowest empty level lies 1.52 eV above the conduction-band bottom, and the electron gains up to 0.12 eV by exchange with itself.", "With so narrow a gap in r²SCAN the bands are far from parabolic, so the band mass is rough, and so is a shallow level's depth. Only the nearest neighbours are listed, so longer bonds may be left out.", "The functionals r²SCAN+rVV10, HSE06 and DD-RSH-CAM agree that this defect can turn positive (a donor level), and that it is stable at a charge of +1 and 0. A level counts here however deep it is, and needn't dope the crystal. The one level that can be compared is (+1/0): r²SCAN+rVV10, HSE06 and DD-RSH-CAM make it shallow by the same hydrogen-like model, and differ by 2% of the gap. These results aren't independent: each hybrid starts from r²SCAN+rVV10's structures and spins and tries no other charge, and r²SCAN+rVV10 takes HSE06's band edges.", "The remaining notes are on the crystal's structure and ground state.", "In r²SCAN+rVV10, a gap as narrow as this crystal's is often half the real one, or less."]}, "run_times": {"this_property": ["Our DFT code, r²SCAN DFPT permittivity and Born charges with their ground state (2 atoms, 9×9×9 k-mesh, 14×14×14 k-mesh for the density and further k-points of its own for the field's response): 18 s on 4 vCPUs (Intel Xeon).", "Our DFT code, RPA@r²SCAN dielectric matrix at one q-point with its ground state (2 atoms, 2×2×2 k-mesh, 505 empty bands, 150 eV screening cutoff): 3 s on 4 vCPUs (Intel Xeon).", "Our DFT code, DD-RSH-CAM single point (2 atoms, 7×7×7 k-mesh): 9 s on 16 vCPUs (Intel Xeon).", "Our DFT code, DD-RSH-CAM's screened stand-in single point with band energies, 2 runs (2 atoms, 7×7×7 k-mesh): 13 s (bands at 1 k-point) and 17 s (bands at 2 k-points) on 16 vCPUs (Intel Xeon).", "Our DFT code, r²SCAN single point, 2 runs (2 atoms): 2 s (6×6×6 k-mesh) and 6 s (9×9×9 k-mesh) on 4 vCPUs (AMD EPYC 9R45).", "Our DFT code, r²SCAN single point with band energies, 4 runs (2 atoms, 7×7×7 k-mesh): from 3 s (bands at 2 k-points) to 5 s (bands at 4 k-points) on 4 vCPUs, summing to 16 s.", "Our DFT code, HSE06 single point with band energies, 2 runs (2 atoms, 7×7×7 k-mesh): 5 s (bands at 1 k-point) and 17 s (bands at 2 k-points) on 16 vCPUs (AMD EPYC).", "Our DFT code, r²SCAN DFPT permittivity and Born charges with their ground state (2 atoms, 5×5×5 k-mesh): 16 s on 4 vCPUs (Intel Xeon Platinum 8488C).", "Our DFT code, r²SCAN DFPT Γ-point phonons with their ground state (2 atoms, 5×5×5 k-mesh): 31 s on 4 vCPUs (Intel Xeon Platinum 8259CL).", "pydefect, finite-size charge corrections, 13 runs: 2 to 3 s each on 4 vCPUs (AMD EPYC), summing to 29 s.", "Its runs, timed or not, include those on the perfect crystal, and the semilocal search for the defect's structures."]}}